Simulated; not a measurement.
{"film": "amorphous As₂Se₃", "gas": "NH₃", "bond": "Se–Se", "reaction": "Se–Se + NH₃ → Se–NH₂ + H–Se", "method": "Plane-wave PAW DFT in VASP 6.6.1, at Γ, in fixed periodic cells with one molecule and no spin. The learned potential PET-MAD, with D3(BJ), proposed paths from each bond's roomiest sides, chose the bonds that DFT repeats, and chose the optimiser's steps. r²SCAN+rVV10 converged every minimum and saddle on its own forces at 400 eV, and relaxed down both sides of each saddle. Vibrations, and the energies that an outcome or a doubt quotes, are also at those settings. The other energies are single points at those structures, at 600 eV and with harder PAW datasets for most non-metals, in r²SCAN+rVV10, r²SCAN, rev-vdW-DF2 and PBE0-D3(BJ), of which the last three may prefer other structures. The top and the products were also tried as a triplet and with opposed spins, in r²SCAN+rVV10.", "cells": "The film is modelled by 6 periodic cells, with no surface, which were chosen from 10 for a low energy and a wide gap. First a learned NEP potential quenched them from the melt at a median of about 0.5 K/ps under 0.3 GPa, and the learned PET-MAD-S 1.6 annealed those. r²SCAN, in an earlier build of our DFT code, then aged each by keeping whichever of over 100 local disturbances lowered it, and r²SCAN+rVV10 relaxed it to zero stress. This record uses 5 of them, with their atoms relaxed again in VASP.", "atoms_in_a_cell": {"As": 42, "Se": 63}, "check_against_measurements": "These reactions missed our check against the literature, which is thin, and covers only H₂O and H₂ at Si–O, Ge–O, Si–Si and Si–N. With zero-point energies, r²SCAN+rVV10's lowest energies of reaction were 0.5 to 1.6 eV under four measured enthalpies, in silica, a sodium silicate and amorphous silicon, with one sign right. That mean error of 1.1 eV, or 530% of their size, misses both our first mark of 35% and the looser 0.3 eV that replaced it. Looking afterwards, we found each measured value between our lowest and typical ones, so these quickly made cells' most strained bonds are probably weaker than those that such measurements see. Only two of three measured orders were right, as H₂ came out harder to free from silicon than from its nitride. Two barriers met their mark of 25% on average, which says little: H₂'s release from silicon was 36% too high, and SiO₂'s typical barrier for H₂O matched a value that a model only extrapolates from the growth of cracks.", "known_errors": "In 14 such reactions of small molecules, all four functionals put the top too low against CCSD(T), by 0.16 to 0.23 eV on average (12 to 18%). So their agreement doesn't bound the error, and a rate may be 10³ to 10⁴ times too high at 25 °C, though tunnelling would raise the true one. Their energies of reaction were 0.03 to 0.05 eV off (4 to 8%). At 26 bonds in films, none of them a sulphide or selenide, our second DFT code agreed in r²SCAN+rVV10 to about 0.01 eV (1 to 2%). So did a 2×2×2 mesh, but for In₂O₃ and silicon's Si–Si, where it was 0.05 to 0.08 eV higher (3 to 13%). The search can miss the molecule's lowest pose near a bond, which leaves a barrier too low. The rest is by the learned potential. In a cell twice as wide, tops moved by 0.05 eV on average (3%) and products by 0.08 eV (13%), mostly down. The choice of random bonds leaves a typical value unsure by about 0.2 eV (11% of a top, and 27% of an energy of reaction), and a lowest value depends on these cells' few most strained bonds. In eight cases of silicon's compounds with no metal, a search with twice the effort moved no lowest or median top or energy of reaction by over 0.07 eV (7% of their mean size).", "definitions": "The molecule H–Y splits across one of the film's bonds M–X, to give M–Y and X–H. Here M is Se, X is Se, and Y is the molecule's N. Energies over the free gas include the strain of making room in a cell of fixed volume, which a surface would spare, and which can outweigh the bonds' own energies in a dense film or for a large molecule. The molecule reacts alone, inside the film. A second molecule, a surface, a charge or a radical can lower the barrier greatly. Other reactions, as where H goes to an atom that isn't bonded to M, weren't searched, and may be easier or end lower. These products too may lie lower once they have moved further apart. The top is the path's highest saddle, and the barrier counts from the lowest minimum found before it, which is usually the intact molecule near the bond or bound to M. Its way through the film to that minimum isn't included, and may be the slower step. The potential also proposed other forms of the molecule and of the products near the path's two ends, and the ways between those and the path weren't followed. The energy of reaction is that of the products' lowest form found. Where the film relaxed lower once the gas was taken away, energies count from that. Rates are for one bond, by harmonic transition-state theory, with no tunnelling or back reaction. Only the molecule, M, X and X's own H vibrate, none more softly than 60 cm⁻¹. A prefactor goes with the barrier as given, and so holds the zero-point term. The rate at 1 bar is the rate once there times the chance that a molecule is there, in equilibrium with an ideal gas, and free energies have each gas at 1 bar. The film needn't last at these temperatures.", "search": "The cells have 38 such bonds, counting each from both ends. The potential searched 32 at random, and 6 more whose tops or products were their cell's lowest in a quicker look at the rest. At the random ones it found other bonds reacting too or instead at 14, a saddle at 8, products that didn't last at 7 and no path at 3. Those counts aren't DFT's.", "summary_eV": {"the lowest top over the free gas": {"r²SCAN+rVV10": 1.32, "r²SCAN": 1.57, "rev-vdW-DF2": 1.32, "PBE0-D3(BJ)": 1.28, "note": "The path's stretches weren't all joined by saddles' own descents, so it may have a further hump. The path's own end is only 0.14 eV under its top, so the way on to the products' lowest form may pass higher. "}, "the barrier at the bond with the lowest top": {"r²SCAN+rVV10": 1.67, "r²SCAN": 1.66, "rev-vdW-DF2": 1.66, "PBE0-D3(BJ)": 1.67, "note": "The path's stretches weren't all joined by saddles' own descents, so it may have a further hump. The path's own end is only 0.14 eV under its top, so the way on to the products' lowest form may pass higher. "}, "the lowest energy of reaction": {"r²SCAN+rVV10": 0.93, "r²SCAN": 1.2, "rev-vdW-DF2": 1.0, "PBE0-D3(BJ)": 0.87}, "a typical top over the free gas": {"r²SCAN+rVV10": 1.97, "r²SCAN": 2.23, "rev-vdW-DF2": 1.87, "PBE0-D3(BJ)": 2.03, "note": "It's over 2 bonds. The potential found a path of this reaction's own at only 8 of 32 random bonds. A doubt at one of them: The path's stretches weren't all joined by saddles' own descents, so it may have a further hump. A doubt at one of them: The path's stretches weren't all joined by saddles' own descents, so it may have a further hump. The path's own end is only 0.14 eV under its top, so the way on to the products' lowest form may pass higher. "}, "a typical barrier": {"r²SCAN+rVV10": 2.22, "r²SCAN": 2.22, "rev-vdW-DF2": 2.09, "PBE0-D3(BJ)": 2.32, "note": "It's over 2 bonds. The potential found a path of this reaction's own at only 8 of 32 random bonds. A doubt at one of them: The path's stretches weren't all joined by saddles' own descents, so it may have a further hump. A doubt at one of them: The path's stretches weren't all joined by saddles' own descents, so it may have a further hump. The path's own end is only 0.14 eV under its top, so the way on to the products' lowest form may pass higher. "}, "a typical energy of reaction": {"r²SCAN+rVV10": 0.97, "r²SCAN": 1.24, "rev-vdW-DF2": 0.89, "PBE0-D3(BJ)": 0.91, "note": "It's over 2 bonds. The potential found a path of this reaction's own at only 8 of 32 random bonds."}}, "methods_agree_on": {"the sign of the lowest energy of reaction": true, "the sign of a typical energy of reaction": true, "the order of the bonds' tops": true, "the order of their energies of reaction": false}, "bonds": [{"cell": 1, "atoms_M_and_X": [59, 95], "chosen_for": "low products", "outcome": "The path has 2 saddles. The barrier counts from another minimum of the molecule's, which lies 0.87 eV under the path's start.", "over_the_free_gas_and_the_bare_film_eV": {"before the top": {"r²SCAN+rVV10": -0.39, "r²SCAN": -0.14, "rev-vdW-DF2": -0.38, "PBE0-D3(BJ)": -0.43}, "top": {"r²SCAN+rVV10": 2.61, "r²SCAN": 2.88, "rev-vdW-DF2": 2.36, "PBE0-D3(BJ)": 2.77}, "products": {"r²SCAN+rVV10": 0.93, "r²SCAN": 1.2, "rev-vdW-DF2": 1.0, "PBE0-D3(BJ)": 0.87}}, "barrier_eV": {"r²SCAN+rVV10": 3.01, "r²SCAN": 3.02, "rev-vdW-DF2": 2.74, "PBE0-D3(BJ)": 3.2}, "r²SCAN+rVV10": {"zero-point_energies_to_add_eV": {"before the top": 0.07, "top": -0.05, "products": -0.01}, "top's_imaginary_wavenumber_with_the_rest_of_the_film_held_per_cm": 93, "each_step's_start,_saddle_and_end_over_the_path's_start,_at_the_search's_settings,_eV": [[1.91, 1.98, 1.93], [1.93, 2.13, 0.46]], "bare_film": {"M's_neighbours_Å": "Se 2.35, As 2.44", "X's_neighbours_Å": "Se 2.35, As 2.40", "angles_at_X_from_M_degrees": [88], "distances_Å": {"M–X": 2.35}, "Bader_charges": {"M": -0.15, "X": -0.14}, "gap_at_Γ_eV": {"r²SCAN+rVV10": 1.53, "PBE0-D3(BJ)": 2.72}}, "before the top": {"distances_Å": {"M–X": 2.35, "M–Y": 3.54, "Y–H": 1.02, "X–H": 3.48}, "Bader_charges": {"M": -0.18, "X": -0.14, "Y": -1.22, "H": 0.42}, "Y's_neighbours_Å": "H 1.02, H 1.02, H 1.02", "gap_at_Γ_eV": {"r²SCAN+rVV10": 1.53, "PBE0-D3(BJ)": 2.71}}, "top": {"distances_Å": {"M–X": 2.59, "M–Y": 1.87, "Y–H": 2.64, "X–H": 1.51}, "Bader_charges": {"M": 0.34, "X": 0.07, "Y": -1.16, "H": 0.04}, "gap_at_Γ_eV": {"r²SCAN+rVV10": 0.57, "PBE0-D3(BJ)": 1.6}}, "products": {"distances_Å": {"M–X": 3.8, "M–Y": 1.89, "Y–H": 2.41, "X–H": 1.49}, "Bader_charges": {"M": 0.17, "X": -0.12, "Y": -1.14, "H": -0.02}, "Y's_neighbours_Å": "H 1.03, H 1.03, Se 1.89", "gap_at_Γ_eV": {"r²SCAN+rVV10": 1.37, "PBE0-D3(BJ)": 2.6}}, "atoms_about_M_at_the_top_Å": "Se(M) 0.00 0.00 0.00; N(Y) -0.79 -1.60 -0.57; H -1.30 -1.39 -1.43; H -1.43 -1.94 0.15; Se(X) 2.10 -1.49 0.18; H(H) 1.26 -2.58 0.78; As 3.09 -0.90 2.35; Se -0.06 -4.59 1.18", "rates": {"25 °C": {"log10_prefactor_per_s": 14.0, "log10_rate_once_there_per_s": -36.9, "log10_rate_at_1_bar_per_s": -38.0, "its_range_over_the_methods": [-42.4, -33.6], "free_energy_of_reaction_eV": 1.37}, "400 °C": {"log10_prefactor_per_s": 12.8, "log10_rate_once_there_per_s": -9.8, "log10_rate_at_1_bar_per_s": -13.8, "its_range_over_the_methods": [-15.8, -11.9], "free_energy_of_reaction_eV": 1.96}, "900 °C": {"log10_prefactor_per_s": 12.4, "log10_rate_once_there_per_s": -0.5, "log10_rate_at_1_bar_per_s": -5.4, "its_range_over_the_methods": [-6.5, -4.3], "free_energy_of_reaction_eV": 2.68}}}, "doubts": ["Some of these results are doubtful; see the notes after them."], "notes_on_the_results": {"doubts": ["The path's stretches weren't all joined by saddles' own descents, so it may have a further hump."]}}, {"cell": 1, "atoms_M_and_X": [87, 74], "chosen_for": "a low top", "no_result": "r²SCAN+rVV10 gave no result here. The products fell back."}, {"cell": 1, "atoms_M_and_X": [95, 59], "chosen_for": "a low top", "outcome": "The path has one saddle. The barrier counts from another minimum of the molecule's, which lies 1.60 eV under the path's start.", "over_the_free_gas_and_the_bare_film_eV": {"before the top": {"r²SCAN+rVV10": -0.39, "r²SCAN": -0.14, "rev-vdW-DF2": -0.37, "PBE0-D3(BJ)": -0.43}, "top": {"r²SCAN+rVV10": 1.57, "r²SCAN": 1.83, "rev-vdW-DF2": 1.52, "PBE0-D3(BJ)": 1.54}, "products": {"r²SCAN+rVV10": 1.23, "r²SCAN": 1.5, "rev-vdW-DF2": 1.18, "PBE0-D3(BJ)": 1.19}}, "barrier_eV": {"r²SCAN+rVV10": 1.97, "r²SCAN": 1.98, "rev-vdW-DF2": 1.9, "PBE0-D3(BJ)": 1.97}, "r²SCAN+rVV10": {"zero-point_energies_to_add_eV": {"before the top": 0.07, "top": -0.05, "products": -0.01}, "top's_imaginary_wavenumber_with_the_rest_of_the_film_held_per_cm": 253, "bare_film": {"M's_neighbours_Å": "Se 2.35, As 2.40", "X's_neighbours_Å": "Se 2.35, As 2.44", "angles_at_X_from_M_degrees": [89], "distances_Å": {"M–X": 2.35}, "Bader_charges": {"M": -0.14, "X": -0.15}, "gap_at_Γ_eV": {"r²SCAN+rVV10": 1.53, "PBE0-D3(BJ)": 2.72}}, "before the top": {"distances_Å": {"M–X": 2.35, "M–Y": 4.11, "Y–H": 1.02, "X–H": 2.97}, "Bader_charges": {"M": -0.14, "X": -0.18, "Y": -1.22, "H": 0.44}, "Y's_neighbours_Å": "H 1.02, H 1.02, H 1.02", "gap_at_Γ_eV": {"r²SCAN+rVV10": 1.53, "PBE0-D3(BJ)": 2.71}}, "top": {"distances_Å": {"M–X": 3.57, "M–Y": 1.92, "Y–H": 1.71, "X–H": 1.54}, "Bader_charges": {"M": 0.16, "X": -0.25, "Y": -1.15, "H": 0.14}, "gap_at_Γ_eV": {"r²SCAN+rVV10": 1.42, "PBE0-D3(BJ)": 2.65}}, "products": {"distances_Å": {"M–X": 3.54, "M–Y": 1.91, "Y–H": 2.7, "X–H": 1.48}, "Bader_charges": {"M": 0.18, "X": -0.07, "Y": -1.15, "H": -0.07}, "Y's_neighbours_Å": "H 1.03, H 1.03, Se 1.91", "gap_at_Γ_eV": {"r²SCAN+rVV10": 1.45, "PBE0-D3(BJ)": 2.65}}, "atoms_about_M_at_the_top_Å": "Se(M) 0.00 0.00 0.00; N(Y) 0.16 0.54 -1.84; As 1.54 1.48 1.07; H -0.08 -0.30 -2.37; H 1.15 0.73 -2.02; H(H) -1.27 1.47 -1.80; Se(X) -2.20 2.54 -1.21; As -0.37 3.87 -1.84", "rates": {"25 °C": {"log10_prefactor_per_s": 13.9, "log10_rate_once_there_per_s": -19.4, "log10_rate_at_1_bar_per_s": -20.5, "its_range_over_the_methods": [-24.9, -19.6], "free_energy_of_reaction_eV": 1.66}, "400 °C": {"log10_prefactor_per_s": 12.6, "log10_rate_once_there_per_s": -2.2, "log10_rate_at_1_bar_per_s": -6.2, "its_range_over_the_methods": [-8.2, -5.8], "free_energy_of_reaction_eV": 2.24}, "900 °C": {"log10_prefactor_per_s": 12.2, "log10_rate_once_there_per_s": 3.7, "log10_rate_at_1_bar_per_s": -1.2, "its_range_over_the_methods": [-2.3, -0.9], "free_energy_of_reaction_eV": 2.96}}}, "doubts": ["Some of these results are doubtful; see the notes after them."], "notes_on_the_results": {"doubts": ["The path's stretches weren't all joined by saddles' own descents, so it may have a further hump."]}}, {"cell": 3, "atoms_M_and_X": [62, 48], "chosen_for": "being typical", "outcome": "The path has 3 saddles.", "over_the_free_gas_and_the_bare_film_eV": {"before the top": {"r²SCAN+rVV10": -0.15, "r²SCAN": 0.11, "rev-vdW-DF2": -0.09, "PBE0-D3(BJ)": -0.2}, "top": {"r²SCAN+rVV10": 2.62, "r²SCAN": 2.89, "rev-vdW-DF2": 2.43, "PBE0-D3(BJ)": 2.77}, "products": {"r²SCAN+rVV10": 1.0, "r²SCAN": 1.28, "rev-vdW-DF2": 0.92, "PBE0-D3(BJ)": 0.93}}, "barrier_eV": {"r²SCAN+rVV10": 2.76, "r²SCAN": 2.78, "rev-vdW-DF2": 2.52, "PBE0-D3(BJ)": 2.97}, "r²SCAN+rVV10": {"zero-point_energies_to_add_eV": {"before the top": 0.07, "top": -0.07, "products": -0.01}, "top's_imaginary_wavenumber_with_the_rest_of_the_film_held_per_cm": 566, "each_step's_start,_saddle_and_end_over_the_path's_start,_at_the_search's_settings,_eV": [[0.0, 2.75, 2.56], [0.95, 1.96, 1.24], [1.18, 1.3, 1.14]], "bare_film": {"M's_neighbours_Å": "Se 2.37, As 2.43", "X's_neighbours_Å": "Se 2.37, As 2.42", "angles_at_X_from_M_degrees": [109], "distances_Å": {"M–X": 2.37}, "Bader_charges": {"M": -0.19, "X": -0.15}, "gap_at_Γ_eV": {"r²SCAN+rVV10": 1.24, "PBE0-D3(BJ)": 2.4}}, "before the top": {"distances_Å": {"M–X": 2.36, "M–Y": 2.77, "Y–H": 1.02, "X–H": 3.33}, "Bader_charges": {"M": -0.11, "X": -0.13, "Y": -1.2, "H": 0.4}, "Y's_neighbours_Å": "H 1.02, H 1.02, H 1.02", "gap_at_Γ_eV": {"r²SCAN+rVV10": 1.25, "PBE0-D3(BJ)": 2.4}}, "top": {"distances_Å": {"M–X": 2.38, "M–Y": 2.02, "Y–H": 1.91, "X–H": 1.53}, "Bader_charges": {"M": 0.25, "X": 0.11, "Y": -1.16, "H": 0.1}, "gap_at_Γ_eV": {"r²SCAN+rVV10": 0.66, "PBE0-D3(BJ)": 1.65}}, "products": {"distances_Å": {"M–X": 3.57, "M–Y": 1.87, "Y–H": 4.34, "X–H": 1.48}, "Bader_charges": {"M": 0.21, "X": -0.06, "Y": -1.16, "H": -0.03}, "Y's_neighbours_Å": "H 1.02, H 1.03, Se 1.87", "gap_at_Γ_eV": {"r²SCAN+rVV10": 1.23, "PBE0-D3(BJ)": 2.37}}, "atoms_about_M_at_the_top_Å": "Se(M) 0.00 0.00 0.00; N(Y) -1.32 1.09 1.06; Se(X) -2.00 -1.01 -0.78; H -0.91 1.21 1.99; H -1.38 2.02 0.64; H(H) -2.50 -0.29 0.47; As 0.92 -2.22 -1.53; As -3.48 0.70 -1.96; As -4.41 0.62 2.17", "rates": {"25 °C": {"log10_prefactor_per_s": 14.8, "log10_rate_once_there_per_s": -31.9, "log10_rate_at_1_bar_per_s": -37.6, "its_range_over_the_methods": [-42.2, -34.5], "free_energy_of_reaction_eV": 1.42}, "400 °C": {"log10_prefactor_per_s": 13.5, "log10_rate_once_there_per_s": -7.2, "log10_rate_at_1_bar_per_s": -13.6, "its_range_over_the_methods": [-15.6, -12.2], "free_energy_of_reaction_eV": 1.98}, "900 °C": {"log10_prefactor_per_s": 13.1, "log10_rate_once_there_per_s": 1.2, "log10_rate_at_1_bar_per_s": -5.2, "its_range_over_the_methods": [-6.4, -4.4], "free_energy_of_reaction_eV": 2.67}}}, "doubts": ["Some of these results are doubtful; see the notes after them."], "notes_on_the_results": {"doubts": ["The path's stretches weren't all joined by saddles' own descents, so it may have a further hump."]}}, {"cell": 4, "atoms_M_and_X": [74, 65], "chosen_for": "being typical", "outcome": "The path has 2 saddles. The products' lowest form is 0.24 eV under the path's own end.", "over_the_free_gas_and_the_bare_film_eV": {"before the top": {"r²SCAN+rVV10": -0.34, "r²SCAN": -0.09, "rev-vdW-DF2": -0.34, "PBE0-D3(BJ)": -0.4}, "top": {"r²SCAN+rVV10": 1.32, "r²SCAN": 1.57, "rev-vdW-DF2": 1.32, "PBE0-D3(BJ)": 1.28}, "products": {"r²SCAN+rVV10": 0.94, "r²SCAN": 1.21, "rev-vdW-DF2": 0.86, "PBE0-D3(BJ)": 0.9}}, "barrier_eV": {"r²SCAN+rVV10": 1.67, "r²SCAN": 1.66, "rev-vdW-DF2": 1.66, "PBE0-D3(BJ)": 1.67}, "r²SCAN+rVV10": {"zero-point_energies_to_add_eV": {"before the top": 0.06, "top": -0.04, "products": -0.03}, "top's_imaginary_wavenumber_with_the_rest_of_the_film_held_per_cm": 197, "each_step's_start,_saddle_and_end_over_the_path's_start,_at_the_search's_settings,_eV": [[0.0, 1.24, 1.19], [1.11, 1.66, 1.52]], "bare_film": {"M's_neighbours_Å": "Se 2.31, As 2.47", "X's_neighbours_Å": "Se 2.31, As 2.43", "angles_at_X_from_M_degrees": [103], "distances_Å": {"M–X": 2.31}, "Bader_charges": {"M": -0.18, "X": -0.14}, "gap_at_Γ_eV": {"r²SCAN+rVV10": 1.32, "PBE0-D3(BJ)": 2.53}}, "before the top": {"distances_Å": {"M–X": 2.31, "M–Y": 3.31, "Y–H": 1.02, "X–H": 5.09}, "Bader_charges": {"M": -0.2, "X": -0.13, "Y": -1.24, "H": 0.41}, "Y's_neighbours_Å": "H 1.02, H 1.02, H 1.02", "gap_at_Γ_eV": {"r²SCAN+rVV10": 1.23, "PBE0-D3(BJ)": 2.43}}, "top": {"distances_Å": {"M–X": 3.7, "M–Y": 1.9, "Y–H": 1.7, "X–H": 1.54}, "Bader_charges": {"M": 0.14, "X": -0.26, "Y": -1.15, "H": 0.14}, "gap_at_Γ_eV": {"r²SCAN+rVV10": 1.34, "PBE0-D3(BJ)": 2.55}}, "products": {"distances_Å": {"M–X": 3.12, "M–Y": 1.89, "Y–H": 4.95, "X–H": 1.5}, "Bader_charges": {"M": 0.16, "X": -0.15, "Y": -1.18, "H": 0.0}, "Y's_neighbours_Å": "H 1.02, H 1.03, Se 1.89", "gap_at_Γ_eV": {"r²SCAN+rVV10": 1.3, "PBE0-D3(BJ)": 2.5}}, "atoms_about_M_at_the_top_Å": "Se(M) 0.00 0.00 0.00; N(Y) -0.69 1.45 1.01; H -0.78 2.23 0.36; H -1.65 1.21 1.31; As -1.81 -1.69 0.26; H(H) 0.00 1.11 2.53; Se(X) 0.48 0.18 3.66; As -1.61 0.20 4.78", "rates": {"25 °C": {"log10_prefactor_per_s": 14.1, "log10_rate_once_there_per_s": -14.1, "log10_rate_at_1_bar_per_s": -16.2, "its_range_over_the_methods": [-20.4, -15.5], "free_energy_of_reaction_eV": 1.34}, "400 °C": {"log10_prefactor_per_s": 12.9, "log10_rate_once_there_per_s": 0.4, "log10_rate_at_1_bar_per_s": -4.3, "its_range_over_the_methods": [-6.2, -4.0], "free_energy_of_reaction_eV": 1.9}, "900 °C": {"log10_prefactor_per_s": 12.5, "log10_rate_once_there_per_s": 5.3, "log10_rate_at_1_bar_per_s": 0.0, "its_range_over_the_methods": [-1.1, 0.2], "free_energy_of_reaction_eV": 2.59}}}, "doubts": ["Some of these results are doubtful; see the notes after them."], "notes_on_the_results": {"doubts": ["The path's stretches weren't all joined by saddles' own descents, so it may have a further hump.", "The path's own end is only 0.14 eV under its top, so the way on to the products' lowest form may pass higher."]}}, {"cell": 5, "atoms_M_and_X": [43, 73], "chosen_for": "a low top and being typical", "no_result": "r²SCAN+rVV10 gave no result here. The search hadn't ended after 165 DFT calculations."}, {"cell": 5, "atoms_M_and_X": [62, 48], "chosen_for": "being typical", "no_result": "r²SCAN+rVV10 gave no result here. Other bonds reacted."}], "run_times": ["r²SCAN+rVV10 relaxation of the film alone, in VASP, 5 runs (105 atoms): 511 to 1,523 s each on 16 vCPUs (AMD EPYC, Intel Xeon).", "a search for the reaction's paths with the learned potential PET-MAD and D3(BJ), 5 runs (109 atoms): 1,454 to 5,397 s each on 8 vCPUs (AMD EPYC, Intel Xeon).", "r²SCAN+rVV10 search for the saddle and its two sides, in VASP, with the learned potential PET-MAD choosing the steps, 8 runs (109 atoms): 6,436 to 28,894 s each on 16 vCPUs (AMD EPYC, Intel Xeon).", "r²SCAN+rVV10 relaxation of the products, in VASP, with the learned potential PET-MAD choosing the steps, 7 runs (109 atoms): 642 to 1,120 s each on 16 vCPUs (AMD EPYC, Intel Xeon).", "single points in r²SCAN+rVV10, then rev-vdW-DF2, then r²SCAN, then PBE0-D3(BJ), in VASP, 16 runs (4 to 109 atoms): 165 to 7,846 s each on 16 vCPUs (AMD EPYC, Intel Xeon).", "r²SCAN+rVV10 vibrations of the reacting atoms, by finite differences, in VASP, 16 runs (105 to 109 atoms): 1,500 to 6,912 s each on 16 vCPUs (AMD EPYC, Intel Xeon).", "r²SCAN+rVV10 single points with no spin, opposed spins and as a triplet, in VASP, 8 runs (109 atoms): 997 to 2,337 s each on 16 vCPUs (AMD EPYC, Intel Xeon).", "r²SCAN+rVV10 relaxation of the film once the gas is taken out, in VASP, with the learned potential PET-MAD choosing the steps, 4 runs (105 atoms): 791 to 1,416 s each on 16 vCPUs (AMD EPYC, Intel Xeon).", "r²SCAN+rVV10 single points with no spin, as a triplet and with opposed spins on the triplet's largest moments, in VASP (109 atoms): 2,183 s on 16 vCPUs (AMD EPYC).", "r²SCAN+rVV10 relaxation and vibrations of the free gas, in VASP (4 atoms): 650 s on 16 vCPUs (Intel Xeon)."]}